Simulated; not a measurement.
{"formula": "MgCoP", "space_group": "P4/nmm", "property": "plasma frequency and Fermi velocity", "method": {"name": "r²SCAN", "program": "The DFT code and BoltzTraP2 26.3.1", "known_error": "In our tests on 28 metals, its plasma frequencies missed the measured ones by 13% in the median and were mostly too high, most of all in the magnets Fe and FeSn, at 1.7 and 2.6 times the measured."}, "notes": ["BoltzTraP2 interpolated the bands from 126 irreducible k-points. The sums over the Fermi surface are at 300 K, without spin–orbit coupling. The plasma frequency is Drude's, unscreened. All electrons are taken to have one mean free path λ, which isn't calculated. Correlations that make electrons heavier are left out.", "These are the figures of the magnetic order that is given, and can change much with that order.", "The remaining notes are on the crystal's structure and ground state.", "r²SCAN puts the magnetic metals Cr, Fe and Co too low in energy beside many of their compounds, so one that has been made can seem unstable, most of all where that element is among its competing phases.", "r²SCAN can give a metal moments that are too large, or that the real one lacks, and can choose the wrong order."], "structure": {"origin_choice": 2, "cell": {"a": 3.772, "c": 5.812}, "sites": [["Mg", "2c", 0.25, 0.25, 0.3301], ["Co", "2a", 0.75, 0.25, 0], ["P", "2c", 0.25, 0.25, 0.7847]], "relaxed_in": "r²SCAN", "starting_structure": "a calculated one from the Alexandria database"}, "values": {"plasma_frequency_eV": 3.46, "rms_fermi_velocity_1e5_m_per_s": 3.95, "resistivity_times_mean_free_path_1e-16_ohm_m2": 16.5, "lowest_plasma_frequency_eV": 2.12, "highest_plasma_frequency_eV": 3.97, "resistivity_times_mean_free_path_along_best_axis_1e-16_ohm_m2": 12.6, "resistivity_times_mean_free_path_along_worst_axis_1e-16_ohm_m2": 43.0}, "ground_state": {"method": "r²SCAN", "program": "dft", "energy_above_hull_meV_per_atom": 59, "magnetic_order": "antiferromagnetic"}, "notes_on_the_results": {"notes": ["The plasma frequency is 3.97 eV in the ab plane and 2.12 along c, with a root mean square of 3.46. On their own k-mesh, these sums have 0.41 states per eV and atom at the Fermi level.", "The resistivity times λ is 12.6 × 10⁻¹⁶ Ω m² in the ab plane and 43.0 along c, with a harmonic mean of 16.5.", "The remaining notes are on the crystal's structure and ground state.", "Another structure of this formula, one from OQMD in space group Pnma, lies 6 meV per atom below the crystal."]}, "run_times": {"this_property": ["r²SCAN single point with band energies, 3 runs (12 atoms, 588 k-points, spin-polarised): from 10 s (bands at 56 k-points) to 22 s (bands at 320 k-points) on 16 vCPUs (AMD EPYC), summing to 45 s.", "BoltzTraP2, band interpolation and Boltzmann transport, 2 runs (12 atoms, 12 bands): 8 s (56 irreducible k-points) and 9 s (126 irreducible k-points) on 4 vCPUs (AMD EPYC).", "Together these used 13 vCPU-minutes."]}}